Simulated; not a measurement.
{"formula": "LaOF", "space_group": "P4/nmm", "property": "relaxed structure and formation energy", "method": {"name": "r²SCAN", "program": "dft", "known_error": "On oxides and halides in our tests, it missed measured formation enthalpies by 0.07 eV per atom and volumes by 1% on average. Its competing phases and elements may have used any of our builds. Put on one zero, their energies agreed within 0.13 meV per atom in nine of ten, but about one magnetic run in fifty ended in another state."}, "notes": ["The hull is built from a list of measured and predicted phases of these elements, in the same method. Most of those were relaxed by a learned potential and then loosely by DFT, which in a few left the potential's cell as it was.", "The formation energy is relative to double hcp La, O₂ molecules and F₂ molecules.", "The gap in r²SCAN is typically 20 to 30% too narrow, by our tests."], "caution": "Some of these results are doubtful; see the notes after them.", "values": {"formation_energy_eV_per_atom": -4.158, "energy_above_hull_meV_per_atom": 0, "cohesive_energy_eV_per_atom": 6.71, "band_gap_eV": 5.05, "gap_is_direct": false, "least_direct_gap_eV": 5.13, "density_g_per_cm3": 5.97, "volume_Å3_per_atom": 16.14, "magnetic_order": "none", "dimensions_of_bonding": 3, "is_polar": false, "nearest_neighbours_Å": {"La–O": 2.39, "La–F": 2.63}, "neighbours": {"La": "4 O at 2.39 Å and 4 F at 2.63 Å [LaO₄F₄ cube]", "O": "4 La at 2.39 Å", "F": "4 La at 2.63 Å"}, "shortest_distances_of_other_pairs_Å": {"La–La": 3.82}, "lowest_mixture_of_other_formulas": [{"formula": "La5O4F7", "space_group": "C2", "share_of_atoms": 0.762, "formation_energy_eV_per_atom": -4.23, "structure_is_by_analogy": true}, {"formula": "La2O3", "space_group": "P-3m1", "share_of_atoms": 0.238, "formation_energy_eV_per_atom": -3.683, "structure_is_from": "the Materials Project"}], "energy_above_that_mixture_meV_per_atom": -58}, "measured": ["Measured on LaOF (CaF2 type, Fm-3m): density 6 g/cm³ (X-ray density from lattice constants, X-ray diffraction).", "Measured on LaOF (phase not stated): density 6.02 g/cm³.", "Measured on LaOF (R-3m): formation enthalpy -1211 kJ/mol (powder, 298 K, oxide melt drop solution calorimetry).", "Measured: volume 16.32 Å³/atom (diffraction)."], "structure": {"origin_choice": 2, "cell": {"a": 4.077, "c": 5.826}, "sites": [["La", "2c", 0.25, 0.25, 0.2156], ["O", "2a", 0.75, 0.25, 0], ["F", "2b", 0.75, 0.25, 0.5]], "relaxed_in": "r²SCAN", "before_relaxation": {"source": "a calculated one from the Open Quantum Materials Database", "space_group": "P2_1/m", "cell": {"a": 4.251, "b": 3.888, "c": 5.491, "beta": 91.1}, "sites": [["La", "2e", 0.2474, 0.25, 0.2814], ["O", "2e", 0.7502, 0.25, 0.4879], ["F", "2e", 0.7464, 0.25, 0.0035]]}}, "notes_on_the_results": {"notes": ["DFT reaches this structure both by itself and after a learned potential has taken the relaxation's first steps. No distortion of lower symmetry was looked for, except any that an order of spins or orbitals brings, so the crystal may be unstable against one.", "The crystal's relaxation began in space group P2_1/m with 6 atoms in the primitive cell, and ended within 0.03 Å of the higher symmetry of space group P4/nmm.", "Through its 4 O and 4 F, La shares edges with 12 La.", "Another structure of this formula, one from the Materials Project in space group R-3m, is level with the crystal, and has nearly the same volume.", "The relaxed crystal is itself among the listed phases, one from the Materials Project, and the Materials Project or the COD lists a sample in that entry's space group, which needn't be the relaxed crystal's.", "No moments survive from a start with parallel spins.", "The band gap is indirect, from a point near k = (0.27, 0.27, 0.48) to a point near k = (0.43, 0.43, 0.5). The least direct gap lies at a point near k = (0.35, 0.35, 0.5). Here k is in the reciprocal axes of the conventional cell."]}, "run_times": {"relaxation_and_ground_state": ["The learned potential PET-MAD, first guess at the structure, which DFT may not use (6 atoms): 11 s on 4 vCPUs (Intel Xeon).", "r²SCAN single point, 2 runs (6 atoms, 96 k-points, spin-polarised): 9 to 10 s each on 4 vCPUs (Intel Xeon).", "r²SCAN relaxation, 3 runs (6 atoms): from 6 s (75 k-points, 2 steps) to 10 s (96 k-points, 7 steps) on 4 vCPUs (Intel Xeon), summing to 24 s.", "r²SCAN relaxation (6 atoms, 392 k-points, 2 steps): 5 s on 16 vCPUs (Intel Xeon).", "r²SCAN single point with band energies, 3 runs (6 atoms, 96 k-points): from 4 s (bands at 40 k-points) to 6 s (bands at 30 k-points) on 4 vCPUs (Intel Xeon), summing to 16 s.", "Together these used 6.0 vCPU-minutes."]}}